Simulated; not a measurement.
{"formula": "Ca2Mg", "space_group": "I4/mmm", "property": "relaxed structure and formation energy", "method": {"name": "r²SCAN", "program": "dft", "known_error": "On alloys and other crystals with few anions or none in our tests, it missed measured formation enthalpies by 0.05 eV per atom and volumes by 1.5% on average. Its competing phases and elements may have used any of our builds. Put on one zero, their energies agreed within 0.13 meV per atom in nine of ten, but about one magnetic run in fifty ended in another state."}, "notes": ["A learned potential took the relaxation's first steps, and DFT finished it. No distortion of lower symmetry was looked for, except any that an order of spins or orbitals brings, so the crystal may be unstable against one.", "The hull is built from a list of measured and predicted phases of these elements, in the same method. Most of those were relaxed by a learned potential and then loosely by DFT, which in a few left the potential's cell as it was.", "The states at the Fermi level are averaged over about 0.1 eV.", "The formation energy is relative to fcc Ca and hcp Mg."], "values": {"formation_energy_eV_per_atom": -0.049, "energy_above_hull_meV_per_atom": 17, "cohesive_energy_eV_per_atom": 2.01, "band_gap_eV": 0.0, "states_at_fermi_level_per_eV_per_atom": 0.94, "unenhanced_sommerfeld_coefficient_mJ_per_K2_per_mol_of_atoms": 2.21, "density_g_per_cm3": 1.63, "volume_Å3_per_atom": 35.4, "magnetic_order": "none", "dimensions_of_bonding": 3, "is_polar": false, "nearest_neighbours_Å": {"Ca–Mg": 3.44}, "neighbours": {"Ca": "4 Mg at 3.44 Å and 9 Ca (4 at 3.95, 4 at 3.96 and 1 at 3.99 Å)", "Mg": "8 Ca at 3.44 Å [cube]"}, "shortest_distances_of_other_pairs_Å": {"Mg–Mg": 3.96}, "lowest_mixture_of_other_formulas": [{"formula": "CaMg2", "space_group": "P6_3/mmc", "share_of_atoms": 0.5, "formation_energy_eV_per_atom": -0.131, "structure_is_from": "the Materials Project"}, {"formula": "Ca", "share_of_atoms": 0.5}], "energy_above_that_mixture_meV_per_atom": 17}, "structure": {"cell": {"a": 3.959, "c": 13.548}, "sites": [["Ca", "4e", 0, 0, 0.3529], ["Mg", "2a", 0, 0, 0]], "relaxed_in": "r²SCAN", "before_relaxation": {"source": "a calculated one from the Alexandria database", "space_group": "I4/mmm", "cell": {"a": 3.896, "c": 13.765}, "sites": [["Ca", "4e", 0, 0, 0.352], ["Mg", "2a", 0, 0, 0]]}}, "notes_on_the_results": {"notes": ["No other structure of this formula was found to lie lower.", "The relaxed crystal is itself among the listed phases, one built by analogy.", "No lower state came from starting with parallel or opposed spins. The first, coarse run had moments, which died in the relaxation."]}, "run_times": {"relaxation_and_ground_state": ["The learned potential PET-MAD, first guess at the structure, which DFT may not use (3 atoms): 10 s on 4 vCPUs (AMD EPYC).", "r²SCAN single point, 10 runs: from 5 s (3 atoms, 400 k-points, light settings) to 15 s (6 atoms, 200 k-points, spin-polarised, light settings) on 4 vCPUs (AMD EPYC), summing to 91 s.", "r²SCAN relaxation, 2 runs (3 atoms, 400 k-points, spin-polarised, 6 steps): 16 to 26 s each on 4 vCPUs (AMD EPYC).", "r²SCAN relaxation (3 atoms, 2,304 k-points, 6 steps): 10 s on 16 vCPUs (AMD EPYC).", "r²SCAN single point with band energies (3 atoms, 400 k-points, bands at 184 k-points): 12 s on 4 vCPUs (AMD EPYC).", "Together these used 13 vCPU-minutes."]}}